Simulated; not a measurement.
{"material": "amorphous C₅₂H₄₈ at 1.716 g/cm³", "family": "covalent amorphous films", "design": {"base": "C", "second": "H", "second_percent": 48, "third": null, "third_percent": 0, "fourth": null, "fourth_percent": 0, "packing": 75}, "nominal_atomic_percent": {"C": 52.0, "H": 48.0}, "method": "Learned potentials (NEPs) cooled 6 melts of about 150 atoms (starting temperature 4000 K) at 8.8 K/ps, at the design's density. Of several coolings of each, the amorphous one of lowest energy was annealed by the learned potential PET-MAD. The amorphous ones were 5 from NEP89. r²SCAN+rVV10 then relaxed each glass's atoms at 0 K. Springs hindered gas molecules from forming while it was hot, and where there is Si they also hinder any O from bonding to C or H. The density is an input. So fast a quench leaves far more dangling bonds than a real film has, and the composition may really crystallise or unmix. VASP then calculated the cells in r²SCAN+rVV10 at one k-point, without spin. A cell counts as relaxed if no force is over 0.15 eV/Å. A learned potential proposes how the ions follow a strain or a field, and directions in which it slides are pinned. That can leave one cell's modulus a fifth too high. The moduli are Voigt's averages, an upper bound. Neighbours are counted within 0.4 Å of the sum of their covalent radii but not across four-membered rings, and their means are over the atoms other than hydrogen. The mean bond length averages each kind of bond's median, and leaves out bonds to hydrogen. The formation energy is from the elements' crystals and molecules, whose runs had their own cutoff and k-meshes, with no correction. The electrons' responses are plain r²SCAN's. The spectrum is of independent electrons on a finer mesh, with the empty bands raised by HSE06's shift. The index is at 633 nm, from ε∞ in a finite field, with that spectrum's dispersion. A defect's absorption can pull a cell's index below √ε∞.", "check_against_measurements": {"summary": "Against measurements on deposited films, at their measured densities, this method's mean error, and its root-mean-square error in a change, were: Young's modulus 15% high and 31% (9 cases, and 4 with no value); index 31% high and 76% (10 cases, and 7 with no value); dielectric constant κ 4% low and 23% (13 cases, and 1 with no value). Over amorphous materials of all sorts, they were 1% high and 2% for 50 bond lengths, and 1% high and 13% for 53 coordination numbers. The index did no better than predicting no change. No formation energy or thermal conductivity was compared.", "properties": {"Young's modulus": {"bar": "missed, with an error in a change of 31%, against a bar of 22% and 143% for predicting no change", "least_change_taken_as_resolved": "37%"}, "dielectric constant κ": {"bar": "missed, with an error in a change of 23%, against a bar of 15% and 40% for predicting no change", "least_change_taken_as_resolved": "27%"}, "mean bond length": {"bar": "missed, with an error in a change of 2.7% among films, against a bar of 2% and 22% for predicting no change", "least_change_taken_as_resolved": "4%"}, "mean coordination number": {"bar": "missed, with an error in a change of 13% (15% among films), against a bar of 10% and 69% for predicting no change", "least_change_taken_as_resolved": "17%"}}, "failed": {"refractive index": "an error in a change of 76%, against a bar of 3.5% and 18% for predicting no change"}}, "caution": "Some of these results are doubtful; see the notes after them.", "density_g_per_cm3": {"mean": 1.716, "standard_error": 0.0, "cells": 4}, "youngs_modulus_gpa": {"mean": 92.004, "standard_error": 6.025, "cells": 4}, "mean_coordination": {"mean": 3.442, "standard_error": 0.012, "cells": 4}, "mean_bond_length_angstrom": {"mean": 1.473, "standard_error": 0.007, "cells": 4}, "formation_energy_ev_per_atom": {"mean": 0.073, "standard_error": 0.01, "cells": 4}, "pressure_gpa": {"mean": 6.841, "standard_error": 0.636, "cells": 4}, "reuss_lower_bound_on_youngs_modulus_gpa": 64.9, "neighbours": {"C": {"C": {"number": 2.519, "median_distance_angstrom": 1.473}, "H": {"number": 0.923, "median_distance_angstrom": 1.089}}, "H": {"C": {"number": 1.0, "median_distance_angstrom": 1.089}}}, "notes_on_the_results": {"remarks": ["1 of the 6 melts ended with crystallites or stacked layers, and is left out.", "At this density 1 of the 6 melts ended with a large hole, or with no network that runs through the cell in all three directions, and is left out.", "Cell 2 gave no response to a field. Its gap in r²SCAN is under 0.25 eV, which is too narrow for a finite field.", "Cell 3 gave no response to a field. Its gap in r²SCAN is under 0.25 eV, which is too narrow for a finite field.", "Cell 4 gave no response to a field. Its gap in r²SCAN is under 0.25 eV, which is too narrow for a finite field.", "The cells together hold free molecules, which a real film might lose: 1 C2H6, 1 CH4.", "HSE06's highest filled and lowest empty levels at Γ, which may be a defect's, lie 0.26, 0.40, 0.39 eV apart in the cells. It puts the six levels on each side of the gap 0.62 eV further apart, on average, than r²SCAN does."]}, "run_times": ["melt and quenches on learned NEPs in LAMMPS, and an anneal on PET-MAD-S 1.6, 6 runs (150 atoms): 9,302 to 12,855 s each on 4 vCPUs (AMD EPYC).", "r²SCAN+rVV10 relaxation in VASP, 4 runs (150 atoms): 859 to 1,736 s each on 16 vCPUs (AMD EPYC, Intel Xeon).", "a step, with no result, 3 runs: 42 to 99 s each on 16 vCPUs (AMD EPYC, Intel Xeon).", "r²SCAN+rVV10 elastic constants in VASP, 4 runs (150 atoms): 851 to 2,537 s each on 16 vCPUs (AMD EPYC).", "HSE06 levels in VASP, 3 runs (150 atoms): 113 to 776 s each on 16 vCPUs (AMD EPYC, Intel Xeon).", "r²SCAN optical spectrum in VASP, 3 runs (150 atoms): 372 to 754 s each on 16 vCPUs (AMD EPYC, Intel Xeon)."]}